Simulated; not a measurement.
{"formula": "GaVO4", "space_group": "C2/m", "property": "point defect", "of": {"defect": "interstitial H"}, "method": {"name": "DD-RSH-CAM supercell at one k-point, with the atoms held where r²SCAN left them after a search in PBEsol, and corrected for its size", "program": "VASP 6.6.1, with our DFT code for the band gap and the permittivities, and pydefect 0.10.1 for the correction"}, "notes": ["Charges from +1 to −1 were calculated, in a supercell of 96 atoms whose images lie 9.8 Å apart. There, at one mean-value k-point, away from Γ, VASP relaxed ten defect structures with PBEsol, and then, with r²SCAN, the best at each charge that the defect held. A relaxation stops, often at its first step in the second functional, once it is predicted to gain under 4 meV more in the first or 8 meV in the second, and that gain is counted. One that runs out of steps may have up to 50 meV left. The size correction (after Kumagai and Oba) uses a static permittivity of 16 to 75 by axis.", "VASP then ran DD-RSH-CAM on three of the defect's structures and on the perfect cell, with the atoms held. Those are the states that were stable in r²SCAN or might become so, and the hybrid hasn't tested any other charge. The valence-band top is the perfect cell's highest level, moved by r²SCAN's step from its k-point to the true top, and the gap of 4.8 eV is DD-RSH-CAM's by our DFT code. DD-RSH-CAM's share of exact exchange falls from 100% at short range to 20% at long range, which is the inverse of the crystal's electronic permittivity, and is half way between at 0.3 Å. Where a band edge is made of d levels whose shell isn't full, DD-RSH-CAM's gap can be far too wide: by 1 to 3 eV in the monoxides from MnO to NiO (Liu et al., 2020, J. Phys.: Condens. Matter 32, 015502). In our tests it is 0.7 eV too wide in TiO₂, whose shell is empty, and in LiCoO₂, whose cobalt has no moment, it is 6.5 eV where HSE06 gives 4.2.", "Only its likeliest places were calculated, so a lower one may have been missed.", "The remaining notes are on the crystal's structure and ground state.", "In our tests on thirteen oxides of pentavalent V, the gap in r²SCAN was from 13% narrower than the measured one to 30% wider, and more often wider."], "caution": "Some of these results are doubtful; see the notes after them.", "structure": {"cell": {"a": 12.028, "b": 3.615, "c": 6.548, "beta": 107.58}, "sites": [["Ga", "4i", 0.1991, 0, 0.3076], ["V", "4i", 0.0996, 0, 0.7348], ["O", "4i", 0.0488, 0, 0.3491], ["O", "4i", 0.1366, 0, 0.9978], ["O", "4i", 0.2557, 0, 0.6515], ["O", "4i", 0.3712, 0, 0.3046]], "relaxed_in": "r²SCAN", "starting_structure": "a calculated one from the Alexandria database"}, "values": {"stable_charges": null, "transition_levels": null}, "ground_state": {"method": "r²SCAN", "program": "our DFT code", "energy_above_hull_meV_per_atom": 24, "magnetic_order": "none"}, "notes_on_the_results": {"notes": ["Its levels in DD-RSH-CAM aren't settled, since not every run finished soundly.", "Counting from the valence-band top, the study from r²SCAN's energies, in HSE06's gap of 3.7 eV, has (+1/0) at 2.65 eV. That puts (+1/0) 1.06 eV below HSE06's conduction-band bottom.", "These further numbers aren't settled. By DD-RSH-CAM's own states, at +1 and 0, (+1/0) lies 2.40 eV below the conduction-band bottom.", "The remaining notes are on the crystal's structure and ground state.", "The crystal lies 24 meV per atom above another structure of this formula, one built by analogy with a form of InVO₄, in space group Cmcm."], "on_the_method": {"known_error": "This sort of defect wasn't checked systematically, but donors' levels deeper than 0.1 eV were 0.4 eV from measured ones on average, and anion vacancies' 0.2 eV."}}, "run_times": {"this_property": ["Our DFT code, r²SCAN DFPT permittivity and Born charges with their ground state (12 atoms, 108 k-points, further k-points of its own for the field's response): 12 s on 16 vCPUs (AMD EPYC).", "Our DFT code, RPA@r²SCAN dielectric matrix at one q-point with its ground state (12 atoms, 6 k-points, 1,218 empty bands, 150 eV screening cutoff): 23 s on 16 vCPUs (Intel Xeon).", "Our DFT code, DD-RSH-CAM single point (12 atoms, 80 k-points): 85 s on 16 vCPUs (Intel Xeon).", "Our DFT code, DD-RSH-CAM's screened stand-in single point with band energies (12 atoms, 80 k-points, bands at 7 k-points): 3.2 min on 16 vCPUs (Intel Xeon).", "Our DFT code, r²SCAN single point (12 atoms, 80 k-points): 9 s on 4 vCPUs (Intel Xeon).", "Our DFT code, HSE06 single point with band energies (12 atoms, 80 k-points, bands at 7 k-points): 1.8 min on 16 vCPUs (Intel Xeon).", "Our DFT code, r²SCAN single point with band energies (12 atoms, 196 k-points, bands at 4 k-points): 8 s on 4 vCPUs (Intel Xeon).", "Our DFT code, r²SCAN DFPT Γ-point phonons, permittivity and Born charges with their ground state (12 atoms, 108 k-points, further k-points of its own for the field's response): 27 s on 16 vCPUs (AMD EPYC).", "pydefect, finite-size charge corrections, 11 runs: 2 to 4 s each on 4 vCPUs, summing to 35 s.", "Its runs, timed or not, include those on the perfect crystal, and the semilocal search for the defect's structures."]}}